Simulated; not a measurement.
{"property": "binding energies and charge levels of a defect pair", "host": "wurtzite GaN", "formula": "GaN", "space_group": "P6_3mc", "defect": "B on a site of Ga next to Li on a site of Ga", "symbol": "B_Ga–Li_Ga", "method": "The defects' values and the gaps are calculated by DFT, and not measured. The main ones are the hybrid HSE06's, with r²SCAN's beside them where those were obtained. The program is the DFT code, a plane-wave PAW code, at 420 eV, with one mean-value k-point in each supercell. In every functional the cell is held at r²SCAN's lattice, and the host's sites and the distances between them are r²SCAN's. At each charge r²SCAN relaxed many starts in the small cell (sites, bonds made or broken, spins and random moves), and the best of those in the main cell. HSE06 then relaxed the best few at the charges that might be stable, with further starts where a carrier might settle on one atom. Charged cells have Kumagai and Oba's correction (Phys. Rev. B 89, 195205), by our own code, with the static permittivity. Band edges are the perfect crystal's in the same functional, a hybrid's from a coarse mesh plus r²SCAN's change to a fine one, and they aren't shifted to the measured gap. As a check of the size, r²SCAN's lowest structures were relaxed again in the large cell. There is no spin–orbit coupling, dispersion term or vibrational energy. Each run's spin is collinear and fixed. Open shells with no net spin were tried only on dangling bonds in a covalent crystal, or where some moments had turned over by themselves. Holes on separate anions were mostly tried only with parallel spins, so their net spin is undecided.", "known_error": "Against 60 measured levels of pairs, most of them in Si and none a deep one in an oxide, this method's HSE06 missed by 0.09 eV on average and by at most 0.42, so close levels or spins may be in the wrong order, and 14 of the 60 came out metastable or at or beyond a band's edge. Against 18 measured binding energies HSE06 missed by 0.21 eV on average and by at most 0.74, nearly always binding too strongly. Other functionals' values weren't checked against measurements. Levels in wide-gap oxides and nitrides are probably less sure, since they move with the share of exact exchange. The large cell moved about 95% of r²SCAN's levels and bindings by 0.09 eV or less, though it tends to move a layered host's further. Searching 61 defects again, with three times the random moves, found a lower state in HSE06 for 5 of them, by 0.2 to 0.5 eV, and at 7 of 183 stable charges.", "definitions": "The two parts are nearest neighbours of their kinds of site, and an interstitial lies beside its partner or on an atom beside it. A binding energy is the separate parts' energy less the pair's, so it's positive where they attract. At a fixed charge the parts share it in the cheapest way that their counted states allow, which may leave a hole (h⁺) or an electron (e⁻) to the crystal. At a given Fermi level each has its own stable charge, and electrons come and go at that level. A neutral defect is the lowest of its neutral state and its charged ones with their carriers given to the crystal, at the band's edge or self-trapped. Each charge has the lowest sites, shape and spin that were found for it, so a level may join states on unlike sites. Levels are thermodynamic. Stable charges, structures and unlabelled values are HSE06's. A level at or just beyond an edge is of a localised state, and may lie inside the real gap, above all where HSE06's is too narrow. Another functional's values are for the same charges, from its own valence band, and may lie outside its own gap. They're left out where no such state was obtained in it, or its lowest isn't counted. A state isn't counted if a carrier has over 30% of its weight spread on the far half of the atoms, so shallow, hydrogen-like levels are missing, and such a donor or acceptor shows as charged across the gap. Nor is one in which the host breaks down at an extreme charge, by joining its anions with more holes than the parts bring or by further atoms leaving their sites, though most that have a milder charge's shape do count, as do most pairs with v_O at +2. Such states weren't searched in full. A state's energy is its cell's less the perfect cell's, with its electrons exchanged at the valence band's top and no reservoir for its atoms. Its nearest atoms are in Å from its middle. An atom's moment is the spin in its share of the cell, which can be a neighbour's dangling bond's. A small v is a vacancy.", "notes_with_values_in_HSE06_unless_they_name_another_method": ["Some of these results are doubtful; see the notes after them."], "band_gap_eV": {"HSE06": 3.2, "r2SCAN": 2.35}, "binding_energies": {"at_fixed_charge": [{"reaction": "B_Ga(+1) + Li_Ga(+1) → B_Ga–Li_Ga(+2)", "doubt": "Undecided, since in HSE06 it would move by +1.1 eV with the rearranged states that aren't counted.", "binding_eV": {"HSE06": 0.96, "r2SCAN": 0.15, "r2SCAN_in_the_large_cell": 0.16}}, {"reaction": "B_Ga(0) + Li_Ga(+1) → B_Ga–Li_Ga(+1)", "binding_eV": {"HSE06": 0.99, "r2SCAN": 0.35, "r2SCAN_in_the_large_cell": 0.31}}, {"reaction": "B_Ga(0) + Li_Ga(0) → B_Ga–Li_Ga(0)", "binding_eV": {"HSE06": 0.53, "r2SCAN": 0.32, "r2SCAN_in_the_large_cell": 0.34}}, {"reaction": "B_Ga(0) + Li_Ga(-1) → B_Ga–Li_Ga(-1)", "binding_eV": {"HSE06": 0.41, "r2SCAN": 0.35, "r2SCAN_in_the_large_cell": 0.33}}, {"reaction": "B_Ga(0) + Li_Ga(-2) → B_Ga–Li_Ga(-2)", "binding_eV": {"HSE06": 0.19, "r2SCAN": 0.19, "r2SCAN_in_the_large_cell": 0.17}}], "by_fermi_level_in_HSE06": [{"fermi_level": "the valence band's top", "reaction": "B_Ga(+1) + Li_Ga(+1) → B_Ga–Li_Ga(+2)", "doubt": "Undecided, since in HSE06 it would move by +0.5 eV with the rearranged states that aren't counted.", "binding_eV": {"HSE06": 0.96}}, {"fermi_level": "mid-gap", "reaction": "B_Ga(0) + Li_Ga(-2) → B_Ga–Li_Ga(-2)", "binding_eV": {"HSE06": 0.19}}, {"fermi_level": "the conduction band's bottom", "reaction": "B_Ga(0) + Li_Ga(-2) → B_Ga–Li_Ga(-2)", "binding_eV": {"HSE06": 0.19}}], "between_neutral_defects_in_HSE06": {"binding_eV": {"HSE06": 0.53}, "with_their_carriers_in_the_crystal": []}, "further_apart_in_r2SCAN": {"charge": -2, "about": "Some pairings beyond nearest neighbours, on the nearest pair's kinds of site, each relaxed once at its spin, with no search. A negative energy means that it's bound more strongly.", "pairings": [{"sites_apart_Å": 4.5, "energy_above_the_nearest_pair_eV": {"r2SCAN": 0.14}}, {"sites_apart_Å": 4.5, "energy_above_the_nearest_pair_eV": {"r2SCAN": 0.15}}, {"sites_apart_Å": 4.5, "energy_above_the_nearest_pair_eV": {"r2SCAN": 0.17}}, {"sites_apart_Å": 4.5, "energy_above_the_nearest_pair_eV": {"r2SCAN": 0.19}}]}}, "stable_charges_in_HSE06": [2, 1, 0, -1, -2], "charge_transition_levels": [{"transition": "(+2/+1)", "above_valence_band_eV": {"HSE06": 0.02, "r2SCAN": -0.62, "r2SCAN_in_the_large_cell": -0.6}, "below_conduction_band_in_HSE06_eV": 3.18}, {"transition": "(+1/0)", "above_valence_band_eV": {"HSE06": 0.51, "r2SCAN": -0.12, "r2SCAN_in_the_large_cell": -0.11}, "below_conduction_band_in_HSE06_eV": 2.69}, {"transition": "(0/-1)", "above_valence_band_eV": {"HSE06": 0.7, "r2SCAN": 0.23, "r2SCAN_in_the_large_cell": 0.25}, "below_conduction_band_in_HSE06_eV": 2.49}, {"transition": "(-1/-2)", "above_valence_band_eV": {"HSE06": 1.4, "r2SCAN": 0.88, "r2SCAN_in_the_large_cell": 0.87}, "below_conduction_band_in_HSE06_eV": 1.8}], "parts_alone": {"B_Ga": {"stable_charges_in_HSE06": [1, 0], "charge_transition_levels": [{"transition": "(+1/0)", "above_valence_band_eV": {"HSE06": 0.04, "r2SCAN": -0.42, "r2SCAN_in_the_large_cell": -0.44}, "below_conduction_band_in_HSE06_eV": 3.15}]}, "Li_Ga": {"stable_charges_in_HSE06": [1, 0, -1, -2], "charge_transition_levels": [{"transition": "(+1/0)", "above_valence_band_eV": {"HSE06": 0.05, "r2SCAN": -0.15, "r2SCAN_in_the_large_cell": -0.08}, "below_conduction_band_in_HSE06_eV": 3.15}, {"transition": "(0/-1)", "above_valence_band_eV": {"HSE06": 0.59, "r2SCAN": 0.26, "r2SCAN_in_the_large_cell": 0.24}, "below_conduction_band_in_HSE06_eV": 2.61}, {"transition": "(-1/-2)", "above_valence_band_eV": {"HSE06": 1.17, "r2SCAN": 0.72, "r2SCAN_in_the_large_cell": 0.72}, "below_conduction_band_in_HSE06_eV": 2.03}]}}, "states": [{"method": "HSE06", "charge": 3, "stable_for_fermi_levels_eV": null, "net_spin_μB": 3, "structure": "One N lies between the sites, with 1 N at 1.39 Å, 1 B at 1.53 Å, 1 Li at 2.19 Å and 1 Ga at 2.25 Å. One B lies 0.30 Å from a 4-fold site of Ga, with 4 N at 1.53 to 1.64 Å. One Li lies on a 4-fold site of Ga, with 4 N at 1.95 to 2.21 Å. A 4-fold site of N is empty, 1.06 Å from the N, 2.17 Å from the B and 1.89 Å from the Li. Of the host's other atoms, these have drawn apart: N–Ga from 1.95 to 2.94 Å. Its largest moments, in μB, are 0.76 on N, 0.75 on N, 0.56 on N, 0.24 on N and 0.11 on Li.", "energy_eV": {"HSE06": 7211.187}, "of_which_Kumagai_Oba_correction_eV": 0.827}, {"method": "HSE06", "charge": 2, "stable_for_fermi_levels_eV": [0.0, 0.02], "net_spin_μB": 2, "structure": "One N lies 0.90 Å from a 4-fold site of Ga, with 1 N at 1.38 Å and 1 B at 1.46 Å. One B lies 0.57 Å from a 4-fold site of Ga, with 3 N at 1.46 to 1.48 Å. One Li lies on a 4-fold site of Ga, with 3 N at 1.90 to 2.41 Å. A 4-fold site of N is empty, 1.78 Å from the N, 2.34 Å from the B and 1.96 Å from the Li. Its largest moments, in μB, are 0.79 on N, 0.65 on N and 0.15 on N.", "energy_eV": {"HSE06": 7210.132}, "of_which_Kumagai_Oba_correction_eV": 0.244, "nearest_atoms": ["N -0.45 -0.52 0.68", "B -0.40 -1.61 -0.28", "Li 1.24 1.43 0.21", "N -0.41 -0.93 1.99", "N 0.95 -2.07 -0.64", "N -1.75 -2.08 -0.66", "N 1.19 1.68 2.09", "N 2.79 0.68 -0.64", "Ga -2.17 1.70 0.20", "N 1.21 3.66 -0.68", "Ga -0.38 0.70 -3.07", "Ga -0.36 0.87 2.76"], "next_state_found": {"method": "HSE06", "higher_by_eV": {"HSE06": 0.03}, "net_spin_μB": 2, "structure": "One N lies 0.91 Å from a 4-fold site of Ga, with 1 N at 1.38 Å and 1 B at 1.46 Å. One B lies 0.56 Å from a 4-fold site of Ga, with 3 N at 1.46 to 1.48 Å. One Li lies on a 4-fold site of Ga, with 3 N at 1.90 to 2.26 Å. A 4-fold site of N is empty, 1.78 Å from the N, 2.34 Å from the B and 2.06 Å from the Li. Its largest moments, in μB, are 0.76 on N, 0.67 on N and 0.15 on N."}}, {"method": "HSE06", "charge": 1, "stable_for_fermi_levels_eV": [0.02, 0.51], "net_spin_μB": 1, "structure": "One N lies 0.90 Å from a 4-fold site of Ga, with 1 N at 1.38 Å and 1 B at 1.45 Å. One B lies 0.57 Å from a 4-fold site of Ga, with 3 N at 1.45 to 1.48 Å. One Li lies on a 4-fold site of Ga, with 3 N at 1.95 to 1.96 Å. A 4-fold site of N is empty, 1.81 Å from the N, 2.35 Å from the B and 2.18 Å from the Li. Its largest moments, in μB, are 0.67 on N and 0.14 on N.", "energy_eV": {"HSE06": 7210.149}, "of_which_Kumagai_Oba_correction_eV": -0.029, "nearest_atoms": ["N -0.53 -0.61 0.70", "B -0.43 -1.69 -0.27", "Li 1.36 1.66 0.16", "N -0.43 -1.02 2.02", "N 0.93 -2.13 -0.63", "N -1.78 -2.16 -0.66", "N 2.79 0.60 -0.63", "N 1.18 1.59 2.11", "N 1.18 3.44 -0.62", "Ga -2.15 1.63 0.21", "Ga -0.38 0.65 -3.04", "Ga -0.37 0.80 2.76"], "next_state_found": {"method": "HSE06", "higher_by_eV": {"HSE06": 0.2}, "net_spin_μB": 1, "structure": "One Li lies on a 4-fold site of Ga, with 3 N at 1.90 to 2.19 Å. One B lies on a 4-fold site of Ga, with 4 N at 1.57 to 1.59 Å. Those two atoms are 3.35 Å apart. Of the host's other atoms, these have drawn together: N–N from 3.18 to 1.57 Å. Of the host's other atoms, these have drawn apart: N–Ga from 1.95 to 3.02 Å. Its largest moments, in μB, are 0.76 on N."}}, {"method": "HSE06", "charge": 0, "stable_for_fermi_levels_eV": [0.51, 0.7], "net_spin_μB": 0, "structure": "One B lies on a 4-fold site of Ga, with 4 N at 1.56 to 1.60 Å. One Li lies on a 4-fold site of Ga, with 3 N at 1.93 to 1.95 Å. Those two atoms are 3.40 Å apart. Of the host's other atoms, these have drawn together: N–N from 3.18 to 1.57 Å. Of the host's other atoms, these have drawn apart: Ga–N from 1.95 to 3.01 Å.", "energy_eV": {"HSE06": 7210.657}, "of_which_Kumagai_Oba_correction_eV": 0, "nearest_atoms": ["B -0.85 -1.47 0.01", "Li 0.85 1.47 -0.01", "N -1.44 -0.26 -0.77", "N 0.41 -2.21 -0.61", "N -0.93 -1.44 1.60", "N -2.23 -1.61 -0.78", "N 2.28 0.40 -0.74", "N 0.63 1.35 1.92", "N 0.62 3.27 -0.75"], "next_state_found": {"method": "HSE06", "higher_by_eV": {"HSE06": 0.11}, "net_spin_μB": 2, "structure": "One B lies on a 4-fold site of Ga, with 4 N at 1.61 to 1.65 Å. One Li lies on a 4-fold site of Ga, with 4 N at 1.92 to 2.43 Å. Those two atoms are 3.38 Å apart. Its largest moments, in μB, are 0.79 on N and 0.77 on N."}}, {"method": "HSE06", "charge": -1, "stable_for_fermi_levels_eV": [0.7, 1.4], "net_spin_μB": 1, "structure": "One B lies on a 4-fold site of Ga, with 4 N at 1.61 to 1.66 Å. One Li lies on a 4-fold site of Ga, with 3 N at 1.95 to 1.96 Å. Those two atoms are 3.44 Å apart. Its largest moments, in μB, are 0.81 on N.", "energy_eV": {"HSE06": 7211.362}, "of_which_Kumagai_Oba_correction_eV": 0.337, "nearest_atoms": ["B -0.90 -1.47 -0.02", "Li 0.90 1.47 0.02", "N -1.09 0.00 -0.65", "N 0.47 -2.19 -0.58", "N -2.25 -2.22 -0.59", "N -0.88 -1.41 1.63", "N 2.36 0.42 -0.70", "N 0.71 3.28 -0.70", "N 0.72 1.36 1.98"], "next_state_found": {"method": "HSE06", "higher_by_eV": {"HSE06": 0.06}, "net_spin_μB": 1, "structure": "One B lies on a 4-fold site of Ga, with 4 N at 1.63 to 1.65 Å. One Li lies on a 4-fold site of Ga, with 4 N at 1.95 to 2.51 Å. Those two atoms are 3.43 Å apart. Its largest moments, in μB, are 0.82 on N."}}, {"method": "HSE06", "charge": -2, "stable_for_fermi_levels_eV": [1.4, 3.2], "net_spin_μB": 0, "structure": "One Li lies on a 4-fold site of Ga, with 4 N at 2.01 to 2.15 Å. One B lies on a 4-fold site of Ga, with 4 N at 1.55 to 1.71 Å. Those two atoms are 3.13 Å apart.", "energy_eV": {"HSE06": 7212.761}, "of_which_Kumagai_Oba_correction_eV": 1.018, "nearest_atoms": ["Li -0.81 -1.34 0.02", "B 0.81 1.34 -0.02", "N 0.87 -0.12 -0.55", "N 2.17 2.20 -0.54", "N -0.57 2.16 -0.55", "N 0.79 1.37 1.69", "N -2.48 -0.45 -0.65", "N -0.82 -1.40 2.05", "N -0.81 -3.30 -0.65"], "next_state_found": {"method": "HSE06", "higher_by_eV": {"HSE06": 0.05}, "net_spin_μB": 0, "structure": "One B lies on a 4-fold site of Ga, with 4 N at 1.55 to 1.71 Å. One Li lies on a 4-fold site of Ga, with 4 N at 1.99 to 2.16 Å. Those two atoms are 3.13 Å apart."}}], "search": {"charges_tried": [-4, -3, -2, -1, 0, 1, 2, 3, 4], "r2SCAN_relaxations_in_the_small_cell": 511, "r2SCAN_relaxations_in_the_main_cell": 65, "HSE06_relaxations": 44}, "host_crystal": {"lattice": "relaxed in r²SCAN", "primitive_cell_Å": ["3.1830 0.0000 0.0000", "-1.5915 2.7566 0.0000", "0.0000 0.0000 5.1833"], "atoms_Å": ["Ga 0.0000 1.8377 0.0001", "Ga 1.5915 0.9189 2.5917", "N 0.0000 1.8377 1.9530", "N 1.5915 0.9189 4.5447"], "static_permittivity_in_r2SCAN_xx_yy_zz": [9.6, 9.6, 10.6], "supercells": {"small": {"atoms": 72, "nearest_image_Å": 9.9}, "main": {"atoms": 156, "nearest_image_Å": 12.6, "matrix": [[3, -1, 1], [-2, -3, 2], [1, -2, -2]], "k_point": [0.23, 0.27, 0.25]}, "large": {"atoms": 312, "nearest_image_Å": 16.4}}}, "notes_on_the_results": {"notes_with_values_in_HSE06_unless_they_name_another_method": ["B_Ga–Li_Ga(+2) has more of the host's atoms off their sites than at -2, so its further carriers may be held by the rearranged host as much as by the defect.", "B_Ga–Li_Ga(+1) has more of the host's atoms off their sites than at -2, so its further carriers may be held by the rearranged host as much as by the defect.", "B_Ga–Li_Ga(+2) has a state in which atoms of the host have joined or left their sites to take the further holes, which isn't counted. It would lie under the less positive charges for a Fermi level below 0.77 eV. The state that is given lies 1.07 eV above it.", "B_Ga–Li_Ga(+3) has a state in which atoms of the host have joined or left their sites to take the further holes, which isn't counted. It would lie under the less positive charges for a Fermi level below 0.55 eV.", "B_Ga–Li_Ga(+4) has a state in which atoms of the host have joined or left their sites to take the further holes, which isn't counted. It would lie under the less positive charges for a Fermi level below 0.32 eV.", "Li_Ga(+1) has another spin within 0.1 eV, so its spin is undecided.", "Li_Ga(+3) has a state in which atoms of the host have joined or left their sites to take the further holes, which isn't counted. It would lie under the less positive charges for a Fermi level below 0.22 eV.", "Li_Ga(+4) has a state in which atoms of the host have joined or left their sites to take the further holes, which isn't counted. It would lie under the less positive charges for a Fermi level below 0.18 eV."]}, "run_times": ["search of many r²SCAN relaxations, four at a time, in the small cell, 12 runs (72 atoms): 387 to 1,602 s each on 16 vCPUs (AMD EPYC).", "r²SCAN relaxation, in the main cell, 70 runs: 49 to 484 s each on 8 vCPUs (AMD EPYC, Intel Xeon).", "HSE06 band edges, in the primitive cell (4 atoms): 11 s on 32 vCPUs (AMD EPYC).", "r²SCAN band edges, in the primitive cell, 2 runs (4 atoms): 6 to 9 s each on 32 vCPUs (AMD EPYC).", "HSE06 relaxation, in the main cell, 45 runs: 6 to 20 s each on one H100.", "r²SCAN relaxation, in the large cell: 58 s on 32 vCPUs (AMD EPYC).", "r²SCAN relaxation, in the large cell, 5 runs: 6 to 22 s each on one H100."]}